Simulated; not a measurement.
{"formula": "Cs2NaMoBr6", "space_group": "Fm-3m", "property": "phonon spectrum", "method": {"name": "harmonic phonons by finite displacements in r²SCAN+U+rVV10", "program": "The DFT code for the forces and phonopy 4.13 for the interpolation, with our own scripts for the force constants and sums", "known_error": "In our tests of r²SCAN on magnetic insulators, mostly with a U, the highest optical frequency at Γ, without any longitudinal shift, was typically 1% from the measured one and at worst 35% (17 crystals), and the entropy, which lacks the spins' part, up to 22% too low (4)."}, "notes": ["The force constants are from frozen waves at 4 distinct wavevectors, on a superlattice that is at least 15 Å across.", "Its magnetic state has less symmetry than its space group, as has any distortion that comes with it, which can split modes, and where it makes two kinds of one named point, the softer is listed.", "The LO–TO splitting is from Born charges and ε∞ found by perturbation theory with PBEsol+U, on the crystal as relaxed in PBEsol+U, with a U of 4.38 eV on Mo, so the longitudinal modes and the highest frequency are less sure than the rest.", "The optical frequencies at Γ are without the shift of the longitudinal modes.", "The sums over the modes are given whether or not the crystal survives to each temperature, and leave out anharmonicity, thermal expansion and the spins' part.", "An instability between the calculated wavevectors could be missed, as could a weak one to a uniform strain.", "The Debye temperature is that of a Debye spectrum with the same mean frequency, and can lie far from the usual one, which rests on the sound waves.", "The dispersion's lines are in the reciprocal axes of the conventional cell, and run from Γ up to the wave that doubles the primitive cell. A point with * is interpolated, which is least sure for the lowest branches, and can make a real mode imaginary. At ζ = 0 the longitudinal modes have their shift for that direction. The moments make some equivalent directions unlike. Each line is only one of those, and its indices don't say which.", "The remaining notes are on the crystal's structure and ground state.", "r²SCAN+U+rVV10 can choose the wrong magnetic order, or give one to a crystal that really has none."], "caution": "The crystal's structure or ground state is in some doubt; see the notes after the results.", "structure": {"cell": {"a": 10.935}, "sites": [["Cs", "8c", 0.25, 0.25, 0.25], ["Na", "4a", 0, 0, 0], ["Mo", "4b", 0.5, 0.5, 0.5], ["Br", "24e", 0.2607, 0, 0]], "relaxed_in": "r²SCAN+U+rVV10 (U = 2.7 eV on Mo)", "starting_structure": "a calculated one from the Materials Project"}, "values": {"has_imaginary_modes": false, "highest_frequency_cm-1": 245, "optical_frequencies_at_gamma_cm-1": [21, 21, 21, 45, 45, 45, 53, 53, 53, 67, 67, 67, 88, 88, 88, 91, 91, 91, 162, 162, 173, 173, 173, 195, 229, 229, 229], "highest_longitudinal_frequency_at_gamma_cm-1": 245, "frequencies_at_zone_boundary_cm-1": {"X": [23, 36, 36, 39, 39, 45, 49, 49, 52, 52, 52, 59, 69, 69, 69, 81, 81, 90, 94, 94, 97, 162, 170, 171, 171, 177, 190, 225, 226, 226], "L": [31, 31, 34, 34, 34, 48, 48, 49, 52, 53, 53, 61, 63, 72, 72, 85, 85, 88, 105, 105, 112, 135, 135, 144, 188, 188, 214, 220, 220, 245]}, "dispersion_cm-1": {"(ζ, 0, 0)": {"ζ = 0": [0, 0, 0, 21, 21, 21, 45, 45, 45, 53, 53, 61, 67, 67, 67, 89, 89, 89, 91, 91, 97, 162, 162, 173, 173, 183, 195, 229, 229, 245], "ζ = 1/2*": [22, 23, 23, 33, 33, 39, 45, 46, 46, 52, 52, 68, 68, 68, 69, 85, 85, 89, 93, 93, 107, 137, 162, 173, 173, 181, 206, 227, 227, 236], "ζ = 1": [23, 36, 36, 39, 39, 45, 49, 49, 52, 52, 52, 59, 69, 69, 69, 81, 81, 90, 94, 94, 97, 162, 170, 171, 171, 177, 190, 225, 226, 226]}, "(ζ, ζ, 0)": {"ζ = 0": [0, 0, 0, 21, 21, 21, 45, 45, 45, 53, 53, 61, 67, 67, 67, 89, 89, 89, 91, 91, 97, 162, 162, 173, 173, 183, 195, 229, 229, 245], "ζ = 1/2*": [30, 30, 32, 34, 38, 45, 47, 48, 50, 51, 55, 61, 66, 68, 72, 86, 86, 86, 95, 104, 110, 135, 140, 172, 173, 188, 209, 220, 226, 240], "ζ = 1": [23, 36, 36, 39, 39, 45, 49, 49, 52, 52, 52, 59, 69, 69, 69, 81, 81, 90, 94, 94, 97, 162, 170, 171, 171, 177, 190, 225, 226, 226]}, "(ζ, ζ, ζ)": {"ζ = 0": [0, 0, 0, 21, 21, 21, 45, 45, 45, 53, 53, 61, 67, 67, 67, 89, 89, 89, 91, 91, 97, 162, 162, 173, 173, 183, 195, 229, 229, 245], "ζ = 1/4*": [22, 22, 28, 28, 28, 36, 45, 45, 47, 55, 55, 62, 65, 69, 69, 87, 87, 88, 96, 96, 102, 148, 148, 162, 183, 183, 208, 224, 225, 245], "ζ = 1/2": [31, 31, 34, 34, 34, 48, 48, 49, 52, 53, 53, 61, 63, 72, 72, 85, 85, 88, 105, 105, 112, 135, 135, 144, 188, 188, 214, 220, 220, 245]}}, "density_of_states": {"bin_width_cm-1": 20, "percent_of_modes": [0, 15, 23, 12, 15, 5, 2, 5, 5, 5, 3, 9, 1]}, "mean_frequency_cm-1": 100, "mean_frequency_by_element_cm-1": {"Cs": 48, "Na": 160, "Mo": 176, "Br": 94}, "debye_temperature_of_the_mean_frequency_K": 191, "widest_gap_cm-1": 22, "branch_groups": [{"branches": 15, "range_cm-1": [0, 72], "kinetic_energy_percent": {"Br": 57, "Cs": 39}}, {"branches": 6, "range_cm-1": [81, 113], "kinetic_energy_percent": {"Br": 87}}, {"branches": 9, "range_cm-1": [135, 245], "kinetic_energy_percent": {"Br": 47, "Na": 30, "Mo": 23}}], "zero_point_energy_meV_per_atom": 18.5, "vibrational_free_energy_meV_per_atom": {"50 K": 16, "100 K": 7, "200 K": -27, "298 K": -72, "600 K": -255, "1000 K": -557}, "vibrational_entropy_J_per_K_mol_atoms": {"50 K": 11.7, "100 K": 23.9, "200 K": 39.3, "298 K": 48.9, "600 K": 66.1, "1000 K": 78.7}, "isochoric_heat_capacity_J_per_K_mol_atoms": {"50 K": 14.5, "100 K": 20.4, "200 K": 23.5, "298 K": 24.3, "600 K": 24.8, "1000 K": 24.9}, "isochoric_specific_heat_at_298_K_J_per_g_K": 0.281, "mean_on_site_force_constant_N_per_m": {"Cs": 19, "Na": 36, "Mo": 206, "Br": 58}, "rms_displacement_along_one_axis_at_298_K_Å": {"Cs": 0.171, "Na": 0.14, "Mo": 0.106, "Br": 0.176}, "rms_displacement_along_one_axis_at_0_K_Å": {"Cs": 0.053, "Na": 0.071, "Mo": 0.039, "Br": 0.057}}, "ground_state": {"method": "r²SCAN+U+rVV10", "program": "dft", "energy_above_hull_meV_per_atom": 0, "magnetic_order": "antiferromagnetic"}, "notes_on_the_results": {"notes": ["The zone's boundary is listed only where a wave doubles the cell. The softest mode there has 100% of its kinetic energy on Br, and moves the atoms mostly across the wavevector. Br moves furthest.", "The forces are those of its calculated antiferromagnetic order at 0 K.", "The remaining notes are on the crystal's structure and ground state.", "The gap in r²SCAN+U+rVV10 may be too narrow, but a U on Mo or W can also open a gap in a crystal that is really a metal."]}, "run_times": {"this_property": ["r²SCAN+U+rVV10 single point, 30 runs (spin-polarised): from 16 s (20 atoms, 32 k-points) to 97 s (40 atoms, 16 k-points) on 16 vCPUs (Intel Xeon), summing to 21 min.", "PBEsol+U single point, 2 runs (20 atoms, spin-polarised): 17 s (3×3×3 k-mesh) and 33 s (64 k-points) on 4 vCPUs (Intel Xeon).", "PBEsol+U relaxation (20 atoms, 3×3×3 k-mesh, spin-polarised, 5 steps): 12 s on 16 vCPUs (Intel Xeon).", "PBEsol+U single point with band energies (20 atoms, 64 k-points, bands at 29 k-points, spin-polarised): 13 s on 16 vCPUs (Intel Xeon).", "PBEsol+U single point with band energies (20 atoms, 64 k-points, bands at 3 k-points, spin-polarised): 31 s on 4 vCPUs (Intel Xeon).", "PBEsol+U DFPT permittivity and Born charges with their ground state (20 atoms, 36 k-points, further k-points of its own for the field's response, spin-polarised): 40 s on 16 vCPUs (Intel Xeon).", "phonopy, phonon spectrum and thermal properties from given force constants (10 atoms): 3 s on 4 vCPUs (AMD EPYC).", "phonopy, phonon density of states from given force constants (10 atoms): 2 s on 4 vCPUs (AMD EPYC).", "phonopy, phonon dispersion from given force constants (10 atoms): 2 s on 4 vCPUs (AMD EPYC).", "Together these used 5.9 vCPU-hours."]}}